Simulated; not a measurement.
{"material": "amorphous Ge₃₇Sb₁₄Te₃₉Se₁₀", "nominal_atomic_percent": {"Ge": 37.0, "Sb": 14.0, "Se": 10.0, "Te": 39.0}, "how_its_cells_were_made": "A learned potential (a NEP) cooled 6 melts of about 100 atoms (starting temperature 1200 K) at 0.7 K/ps, under 0.3 GPa, and another, PET-MAD, annealed them. VASP, in r²SCAN+rVV10 without spin, then relaxed each glass's atoms and volume at 0 K. The melts were cooled under a load, which was chosen to bring six trial glasses near their measured densities. So fast a quench leaves more disorder than a real glass has, and the composition may really crystallise or unmix.", "cell": "Number 2 of 6. One cell's values scatter about the glass's.", "atoms_in_the_cell": {"Ge": 37, "Sb": 14, "Se": 10, "Te": 39}, "structure": {"method": "A learned potential's quench, last relaxed in r²SCAN+rVV10 by our DFT code.", "cubic_cell_side_angstrom": 14.57, "positions_angstrom": {"Ge": [[13.94, 0.85, 5.86], [3.39, 14.19, 4.03], [0.78, 0.01, 7.79], [7.71, 13.04, 6.22], [9.4, 2.73, 9.0], [11.35, 4.87, 6.75], [10.14, 13.62, 5.6], [7.04, 9.42, 12.63], [11.11, 2.41, 3.67], [14.29, 4.24, 2.94], [9.38, 9.25, 6.52], [4.72, 12.16, 3.58], [4.13, 1.24, 5.81], [4.93, 10.06, 13.87], [3.56, 7.85, 4.76], [3.98, 5.87, 9.95], [8.26, 2.5, 13.01], [0.36, 7.6, 1.16], [1.57, 5.85, 14.24], [7.83, 12.98, 8.68], [2.92, 13.99, 13.51], [3.95, 9.47, 7.8], [6.13, 13.9, 12.47], [5.38, 9.22, 1.6], [1.13, 0.17, 3.26], [4.5, 4.75, 1.56], [6.5, 4.78, 6.95], [12.1, 7.07, 3.48], [8.63, 4.89, 1.55], [12.4, 10.74, 6.36], [5.76, 11.58, 5.7], [4.84, 12.5, 14.11], [1.17, 14.52, 0.72], [9.24, 8.73, 1.42], [6.33, 9.79, 10.16], [12.74, 12.85, 14.3], [11.47, 9.85, 1.08]], "Sb": [[7.95, 7.17, 14.06], [6.16, 4.95, 11.24], [14.13, 2.96, 12.74], [0.43, 11.8, 8.48], [2.58, 8.92, 13.25], [6.84, 2.03, 3.37], [0.58, 10.88, 12.29], [0.24, 3.78, 8.25], [7.48, 7.24, 10.07], [0.48, 10.95, 5.68], [11.54, 4.41, 12.84], [10.92, 10.32, 11.62], [2.07, 4.04, 10.5], [6.18, 13.41, 1.66]], "Se": [[12.21, 12.71, 12.01], [0.9, 2.25, 4.51], [4.26, 0.74, 2.04], [6.69, 3.42, 0.96], [4.47, 6.1, 7.62], [10.55, 11.25, 4.86], [8.84, 10.92, 13.25], [10.35, 2.53, 11.39], [11.01, 12.19, 1.2], [11.68, 8.65, 7.2]], "Te": [[8.43, 14.44, 13.49], [13.25, 0.82, 0.23], [8.8, 6.41, 7.78], [6.73, 0.91, 6.25], [2.04, 13.1, 11.21], [7.54, 10.55, 2.42], [6.05, 6.84, 2.47], [8.88, 10.59, 9.11], [11.63, 2.1, 6.37], [3.52, 8.43, 10.61], [3.01, 1.47, 8.13], [10.21, 2.93, 0.32], [12.58, 5.29, 9.1], [0.46, 11.9, 0.77], [3.2, 10.02, 3.0], [4.59, 3.54, 4.63], [12.35, 12.7, 8.13], [0.35, 5.83, 11.82], [9.53, 7.42, 3.73], [5.59, 13.05, 10.04], [3.73, 12.15, 7.23], [5.99, 9.01, 5.95], [1.63, 8.43, 6.64], [9.63, 0.05, 9.53], [4.14, 5.91, 13.71], [13.15, 9.41, 3.08], [4.52, 1.4, 12.84], [12.65, 8.97, 13.52], [13.47, 5.81, 5.3], [13.55, 13.5, 4.06], [14.13, 9.44, 10.04], [12.66, 5.94, 1.17], [8.84, 3.93, 4.19], [9.75, 7.2, 11.78], [1.26, 3.29, 0.46], [9.66, 0.17, 3.19], [13.95, 1.41, 9.53], [1.82, 6.11, 2.96], [6.56, 3.06, 9.2]]}}, "density": {"method": "The volume that VASP's r²SCAN+rVV10 gave after the learned potential's quench.", "known_error": "It was about 4% under the measured density in 32 chalcogenide glasses and films.", "g_per_cm3": 5.45}, "thermal_conductivity": {"method": "Calculated by the harmonic theory of Allen and Feldman, in r²SCAN+rVV10 without spin, by our plane-wave PAW DFT code. That relaxed the cell's atoms again at its volume, to 0.003 eV/Å, and found its force constants by perturbation theory, at 300 eV and Γ. They were interpolated to 4×4×4 wavevectors. The long-ranged forces of the Born charges are left out in this cell, where the filled and empty levels at that k-point, which may be a defect's, lie within 0.5 eV, and the levels there are smeared by 0.05 eV. A mode's diffusivity sums its couplings to the others by the heat flux, and we gave that sum's delta function a Gaussian's standard deviation of 0.32 meV, which is four spacings of the lower half of the modes. The modes have Bose–Einstein statistics, and the structure is frozen at every temperature. Anharmonicity, the long free paths of sound waves, any electrons' heat and a film's interfaces are left out.", "known_error": "It usually reads low, and it failed its check on changes. For about 35 chalcogenide glasses and films at room temperature, it gave a median of about 0.75 of the measured value, and 0.6 to 1.15 for eight in ten. Most bulk selenides read about 0.7, as did Ge₂Sb₂Te₅, the best-measured film, while one laboratory's films and two Te-rich glasses mostly read high. It followed the changes among bulk Ge–Ga–Se glasses, but among like tellurides it did worse than assuming none. Other temperatures are unchecked, and many such glasses soften or crystallise below 600 K.", "at_300_k_w_per_m_k": 0.163, "along_x_y_and_z_at_300_k_w_per_m_k": [0.176, 0.15, 0.161], "by_temperature_w_per_m_k": {"100 K": 0.151, "150 K": 0.158, "200 K": 0.161, "250 K": 0.162, "300 K": 0.163, "400 K": 0.163, "500 K": 0.164, "600 K": 0.164}}, "run_times": ["r²SCAN+rVV10 relaxation, perturbation theory and Allen–Feldman sums in our DFT code (100 atoms): 997 s on 16 vCPUs (AMD EPYC)."]}